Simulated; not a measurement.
{"material": "amorphous La₀.₈Mg₀.₂O₁.₄ on GaN", "family": "amorphous insulators on GaN and silicon carbide", "design": {"channel": "GaN", "host": "La", "guest": "Mg", "share": 0.2, "nitrogen": 0}, "what": "one cell of amorphous La₀.₈Mg₀.₂O₁.₄", "formula": "La32Mg8O56", "method": "Quenched from the melt with the learned potential PET-MAD, which also gave the vibrations, and relaxed with its cell in r²SCAN (our DFT code). The gap with vibrations is from one snapshot, so its difference from the gap at rest is noisy. A gap is at Γ. It passes over one filled level for every 20 anions, and up to as many empty ones that are spread over fewer than ten atoms. The optical permittivity is from r²SCAN in VASP.", "check_against_measurements": {"summary": "Barriers for holes were compared with 18 photoemission values from three groups, mostly of simple oxides on GaN. A change of insulator within one group's values was 0.63 eV off, against 1.03 eV for predicting no change, but among the metal oxides alone it was hardly better than predicting no change. Barriers for electrons failed the same check (1.6 eV off, no better than no change), and oxynitrides, the interface's own dipole and the other properties are unchecked.", "properties": {"barrier for holes": {"bar": "missed, with an error in a change of 0.63 eV, where 0.5 was allowed and predicting no change gives 1.03", "least_change_taken_as_resolved": "0.65 eV"}}, "failed": {"barrier for electrons": "an error in a change of 1.63 eV, against a bar of 0.50 and 1.60 for predicting no change"}}, "known_limit": "Against 12 measured cases on GaN and SiC, ten of this method's conduction edges were within about 0.8 eV, as often high as low. MgO's was about 3 eV too low, and that of an oxide of Al and Ti 1.5 eV too high. So a change in the barrier for electrons between insulators was no better than predicting none.", "caveats": ["By our own rule, a cell is partly crystallised if its cations' strongest Bragg peak is over half a perfect crystal's. Glassy ones have 0.15 to 0.4 of it, and some lie between.", "The hybrid's gaps of these glasses can miss those of real films by about 2 eV either way. Silica's is 9.9 eV against a measured 8.9 (Afanas'ev and Stesmans, 2000), and MgO's barriers on GaN are 2.3 eV for holes and 0.1 for electrons, against a measured 1.2 and 2.8 (Supardan and colleagues, 2019)."], "quench_ps": 13.8, "partly_crystallised": false, "density_g_cm3": 5.506, "optical_permittivity_zz": 3.843, "gap_ev": {"r2scan": 3.738, "hse06": 4.707, "dielectric_dependent_pbe0": 5.532, "dielectric_dependent_pbe0_with_vibrations": 5.295}, "cations": {"La": {"anions_around": 6.156, "median_bond_angstrom": 2.455}, "Mg": {"anions_around": 4.25, "median_bond_angstrom": 2.005}}, "largest_force_left_ev_angstrom": 0.029, "structure_from_learned_potential": {"lattice_angstrom": [[11.805, 0.0, 0.0], [0.0, 11.805, 0.0], [0.0, 0.0, 11.805]], "sites_fractional": [["O", 0.0989, 0.722, 0.476], ["La", 0.7557, 0.1523, 0.1266], ["O", 0.1508, 0.9765, 0.5547], ["Mg", 0.2954, 0.6891, 0.1438], ["La", 0.2637, 0.1249, 0.4374], ["O", 0.0321, 0.4509, 0.2437], ["O", 0.6262, 0.2145, 0.298], ["La", 0.4534, 0.1682, 0.2044], ["O", 0.6312, 0.1351, 0.7294], ["O", 0.0645, 0.5789, 0.6898], ["O", 0.1889, 0.7587, 0.0307], ["O", 0.6687, 0.7414, 0.2686], ["O", 0.4936, 0.325, 0.8433], ["Mg", 0.6955, 0.0878, 0.3801], ["La", 0.2957, 0.9382, 0.0018], ["La", 0.4855, 0.8934, 0.4979], ["O", 0.3956, 0.0501, 0.5893], ["Mg", 0.1466, 0.8722, 0.4304], ["La", 0.7167, 0.5541, 0.2374], ["Mg", 0.9648, 0.3204, 0.3399], ["O", 0.9144, 0.1217, 0.994], ["O", 0.6197, 0.6206, 0.8182], ["La", 0.8199, 0.8336, 0.3616], ["La", 0.0253, 0.66, 0.1113], ["La", 0.1141, 0.1953, 0.8598], ["O", 0.1838, 0.1962, 0.6004], ["O", 0.7736, 0.4005, 0.739], ["O", 0.3682, 0.5651, 0.0668], ["O", 0.3737, 0.2758, 0.3574], ["O", 0.8228, 0.4388, 0.3731], ["O", 0.671, 0.9422, 0.4602], ["O", 0.4853, 0.6959, 0.5307], ["La", 0.09, 0.1115, 0.167], ["La", 0.1825, 0.686, 0.8393], ["O", 0.5682, 0.3349, 0.541], ["La", 0.9821, 0.5655, 0.4147], ["O", 0.6101, 0.5556, 0.0526], ["O", 0.7451, 0.9928, 0.2441], ["La", 0.5767, 0.8844, 0.1812], ["La", 0.2228, 0.4035, 0.2756], ["O", 0.2336, 0.3298, 0.787], ["O", 0.0949, 0.5388, 0.9539], ["O", 0.7945, 0.1514, 0.5052], ["O", 0.9063, 0.6712, 0.2733], ["La", 0.0008, 0.1148, 0.5437], ["Mg", 0.5313, 0.339, 0.3807], ["O", 0.1477, 0.9806, 0.309], ["O", 0.424, 0.3227, 0.0725], ["La", 0.257, 0.9789, 0.714], ["La", 0.7658, 0.3427, 0.5397], ["La", 0.9801, 0.7718, 0.6311], ["O", 0.0991, 0.8561, 0.7732], ["O", 0.13, 0.028, 0.9695], ["La", 0.4684, 0.231, 0.6758], ["O", 0.8274, 0.6856, 0.5158], ["La", 0.142, 0.3898, 0.6204], ["La", 0.5654, 0.9723, 0.8516], ["O", 0.2919, 0.064, 0.157], ["La", 0.7578, 0.7178, 0.9543], ["O", 0.9765, 0.331, 0.518], ["La", 0.6414, 0.434, 0.8959], ["La", 0.2989, 0.6486, 0.4497], ["O", 0.591, 0.8293, 0.9878], ["O", 0.8547, 0.7075, 0.7822], ["La", 0.28, 0.4238, 0.9481], ["La", 0.9286, 0.5159, 0.8137], ["Mg", 0.4853, 0.4711, 0.1315], ["La", 0.752, 0.9941, 0.6342], ["La", 0.9572, 0.3682, 0.0633], ["La", 0.464, 0.6778, 0.9259], ["O", 0.9748, 0.327, 0.8572], ["O", 0.9148, 0.8042, 0.0363], ["O", 0.4622, 0.996, 0.3166], ["O", 0.1982, 0.4737, 0.4574], ["La", 0.6504, 0.675, 0.6335], ["O", 0.2285, 0.6114, 0.2687], ["O", 0.3087, 0.8374, 0.41], ["La", 0.8124, 0.201, 0.8328], ["O", 0.3569, 0.8369, 0.8341], ["O", 0.7674, 0.979, 0.8462], ["O", 0.3773, 0.0916, 0.8532], ["O", 0.9153, 0.2309, 0.2098], ["La", 0.9567, 0.9434, 0.905], ["O", 0.5457, 0.4698, 0.2825], ["O", 0.5573, 0.092, 0.0359], ["O", 0.9613, 0.1034, 0.736], ["O", 0.9114, 0.9276, 0.5255], ["Mg", 0.4591, 0.2056, 0.9507], ["O", 0.6104, 0.8596, 0.68], ["O", 0.3343, 0.5729, 0.8261], ["Mg", 0.3124, 0.9279, 0.2669], ["O", 0.1226, 0.2336, 0.3361], ["O", 0.1387, 0.2821, 0.0489], ["O", 0.3839, 0.8275, 0.1514], ["O", 0.8638, 0.5557, 0.0171], ["O", 0.7595, 0.3086, 0.9962]]}, "structure_after_r2scan": {"lattice_angstrom": [[12.027, -0.069, -0.277], [-0.069, 11.86, 0.19], [-0.277, 0.19, 11.713]], "sites_fractional": [["O", 0.0997, 0.7218, 0.4698], ["La", 0.7576, 0.154, 0.1326], ["O", 0.1464, 0.9716, 0.5526], ["Mg", 0.3013, 0.6892, 0.1449], ["La", 0.2578, 0.1259, 0.4431], ["O", 0.0351, 0.4576, 0.2465], ["O", 0.6276, 0.2115, 0.3004], ["La", 0.4544, 0.1703, 0.2036], ["O", 0.6412, 0.1244, 0.7196], ["O", 0.0537, 0.5753, 0.6858], ["O", 0.1805, 0.7587, 0.0412], ["O", 0.67, 0.7395, 0.2591], ["O", 0.5204, 0.3064, 0.8338], ["Mg", 0.6894, 0.0772, 0.384], ["La", 0.2932, 0.9388, 0.0045], ["La", 0.4846, 0.8977, 0.5074], ["O", 0.3928, 0.054, 0.5937], ["Mg", 0.1518, 0.8718, 0.4275], ["La", 0.7162, 0.555, 0.2263], ["Mg", 0.9696, 0.3236, 0.3388], ["O", 0.9165, 0.1223, 0.9968], ["O", 0.6258, 0.618, 0.8054], ["La", 0.8174, 0.8303, 0.3601], ["La", 0.0162, 0.6592, 0.1115], ["La", 0.1079, 0.1961, 0.8556], ["O", 0.1702, 0.1856, 0.6261], ["O", 0.7748, 0.3991, 0.7319], ["O", 0.3696, 0.5766, 0.0556], ["O", 0.3758, 0.2711, 0.3575], ["O", 0.8221, 0.4393, 0.3658], ["O", 0.6714, 0.9268, 0.4677], ["O", 0.4895, 0.6983, 0.5296], ["La", 0.0934, 0.1166, 0.1638], ["La", 0.1769, 0.6911, 0.8513], ["O", 0.5766, 0.336, 0.5337], ["La", 0.9757, 0.5655, 0.4206], ["O", 0.6047, 0.5508, 0.0412], ["O", 0.7405, 0.9914, 0.2482], ["La", 0.5716, 0.884, 0.1792], ["La", 0.2249, 0.4052, 0.2891], ["O", 0.2349, 0.3292, 0.8028], ["O", 0.0849, 0.5389, 0.9601], ["O", 0.7936, 0.1445, 0.5064], ["O", 0.905, 0.673, 0.2721], ["La", 0.9963, 0.1125, 0.5436], ["Mg", 0.5346, 0.3371, 0.3737], ["O", 0.1568, 0.9881, 0.3096], ["O", 0.4221, 0.327, 0.0609], ["La", 0.2534, 0.9857, 0.7166], ["La", 0.7698, 0.3362, 0.5305], ["La", 0.9899, 0.7761, 0.6255], ["O", 0.096, 0.8618, 0.7796], ["O", 0.1301, 0.0339, 0.9735], ["La", 0.4859, 0.2294, 0.6633], ["O", 0.8334, 0.6804, 0.5115], ["La", 0.1401, 0.3903, 0.6314], ["La", 0.5633, 0.9771, 0.8533], ["O", 0.2953, 0.067, 0.1559], ["La", 0.7535, 0.7362, 0.9366], ["O", 0.9779, 0.3326, 0.5169], ["La", 0.6484, 0.4351, 0.8947], ["La", 0.3046, 0.6485, 0.4591], ["O", 0.5793, 0.8257, 0.9846], ["O", 0.852, 0.7238, 0.7667], ["La", 0.2641, 0.4293, 0.96], ["La", 0.9191, 0.5227, 0.8071], ["Mg", 0.4833, 0.4744, 0.1218], ["La", 0.7571, 0.9819, 0.6435], ["La", 0.959, 0.3713, 0.0605], ["La", 0.4634, 0.6724, 0.9018], ["O", 0.9747, 0.3306, 0.8523], ["O", 0.9123, 0.8034, 0.0327], ["O", 0.4693, 0.9979, 0.3208], ["O", 0.2139, 0.4669, 0.4734], ["La", 0.6607, 0.6811, 0.624], ["O", 0.258, 0.6017, 0.2766], ["O", 0.3105, 0.841, 0.4179], ["La", 0.8118, 0.2057, 0.8323], ["O", 0.3433, 0.8306, 0.8384], ["O", 0.7632, 0.9593, 0.8609], ["O", 0.3764, 0.0846, 0.8606], ["O", 0.9198, 0.2331, 0.21], ["La", 0.9587, 0.946, 0.9078], ["O", 0.5525, 0.4652, 0.2721], ["O", 0.5589, 0.0946, 0.0419], ["O", 0.946, 0.0985, 0.7361], ["O", 0.9084, 0.9264, 0.5243], ["Mg", 0.4554, 0.2077, 0.9461], ["O", 0.6029, 0.8592, 0.6915], ["O", 0.3161, 0.5734, 0.8174], ["Mg", 0.3179, 0.9333, 0.2717], ["O", 0.1219, 0.2348, 0.3471], ["O", 0.1374, 0.2873, 0.056], ["O", 0.3801, 0.8325, 0.1595], ["O", 0.8542, 0.5607, 0.005], ["O", 0.7677, 0.3095, 0.9971]]}, "run_times": ["r²SCAN and HSE06 on the channel's crystal in our DFT code (4 atoms): 11 s on 16 vCPUs (Intel Xeon).", "melt, quench and vibrations of the glass with PET-MAD, 6 runs (96 atoms): 672 to 782 s each on 4 vCPUs (Intel Xeon).", "r²SCAN relaxation of the glass in our DFT code, 6 runs (96 atoms): 94 to 1,003 s each on 16 vCPUs (AMD EPYC).", "levels of the glass in our DFT code, once with HSE06 and twice with dielectric-dependent PBE0, 6 runs (96 atoms): 298 to 543 s each on 16 vCPUs (AMD EPYC, Intel Xeon).", "melt and quench of the insulator on the channel with PET-MAD, 10 runs (273 atoms): 1,064 to 3,438 s each on 16 vCPUs (AMD EPYC).", "r²SCAN relaxation of the stack in our DFT code, 10 runs (363 atoms): 436 to 802 s each on 16 vCPUs (AMD EPYC, Intel Xeon)."]}